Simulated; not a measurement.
{"material": "amorphous Si₇₀La₂₁Al₉ oxynitride with 60% N", "family": "silicate glasses and oxynitrides", "design": {"base": "Si", "second": "Al", "second_percent": 9, "third": "La", "third_percent": 21, "fourth": null, "fourth_percent": 0, "nitrogen": 60}, "nominal_atomic_percent": {"Al": 3.71, "La": 8.67, "N": 35.24, "O": 23.49, "Si": 28.89}, "method": "One cell of this glass, which learned potentials quenched from the melt and DFT then relaxed. One cell's values scatter about the glass's. Springs kept the hot anions from pairing. So fast a quench leaves more disorder than a real glass has, and the composition may really crystallise or unmix. VASP then calculated the cells in r²SCAN+rVV10 at one k-point, without spin. A cell counts as relaxed if no force is over 0.15 eV/Å. A learned potential proposes how the ions follow a strain or a field, and directions in which it slides are pinned. That can leave one cell's modulus a fifth too high. The moduli are Voigt's averages, an upper bound. Neighbours are counted within 1.32 times the cation's usual distance to its three nearest anions, and their means are over the cations. The mean bond length averages each kind of bond's median. The formation energy is from the elements' crystals and molecules, whose runs had their own cutoff and k-meshes, with no correction. The electrons' responses are plain r²SCAN's. The spectrum is of independent electrons on a finer mesh, with the empty bands raised by HSE06's shift. Tauc's line is fitted where α is 30,000 to 200,000 per cm, and no gap is given where it ends well below the cells' lowest transitions. The index is at 633 nm, from ε∞ in a finite field, with that spectrum's dispersion.", "check_against_measurements": {"summary": "Against measurements on dense films and bulk glasses of oxides and oxynitrides, this method's mean error, and its root-mean-square error in a change, were: density 1% low and 5% (45 cases); Young's modulus 18% low and 21% (29 cases); index 1% high and 3% (34 cases); dielectric constant κ 3% low and 37% (76 cases); Tauc gap 13% low and 23% (31 cases, and 1 with no value). Over amorphous materials of all sorts, they were 1% high and 2% for 50 bond lengths, and 1% high and 13% for 53 coordination numbers. No formation energy or thermal conductivity was compared.", "properties": {"density": {"bar": "met", "least_change_taken_as_resolved": "12%"}, "Young's modulus": {"bar": "missed, with an error in a change of 21% (23% among films), against a bar of 11% and 64% for predicting no change", "least_change_taken_as_resolved": "26%"}, "refractive index": {"bar": "missed, with an error in a change of 4.1% among films, against a bar of 3.5% and 19% for predicting no change", "least_change_taken_as_resolved": "7%"}, "dielectric constant κ": {"bar": "missed, with an error in a change of 37% (45% among films), against a bar of 15% and 90% for predicting no change", "least_change_taken_as_resolved": "57%"}, "Tauc gap": {"bar": "missed, with an error in a change of 23%, against a bar of 9% and 39% for predicting no change", "least_change_taken_as_resolved": "26%"}, "mean bond length": {"bar": "missed, with an error in a change of 2.7% among films, against a bar of 2% and 22% for predicting no change", "least_change_taken_as_resolved": "4%"}, "mean coordination number": {"bar": "missed, with an error in a change of 13% (15% among films), against a bar of 10% and 69% for predicting no change", "least_change_taken_as_resolved": "17%"}}}, "atoms_in_the_cell": {"Al": 3, "La": 9, "N": 36, "O": 24, "Si": 30}, "density_g_per_cm3": 3.865, "youngs_modulus_gpa": 137.747, "mean_coordination": 4.714, "mean_bond_length_angstrom": 2.023, "formation_energy_ev_per_atom": -1.981, "bulk_modulus_gpa": 95.864, "shear_modulus_gpa": 54.639, "failures": [], "structure_from_the_learned_potential": {"cubic_cell_side_angstrom": 10.951, "positions_angstrom": {"Al": [[3.202, 6.401, 2.094], [0.519, 4.76, 7.156], [2.395, 3.659, 0.892]], "La": [[6.862, 0.664, 3.711], [8.568, 10.297, 7.523], [10.082, 4.199, 1.897], [3.323, 3.692, 8.513], [4.71, 9.054, 1.464], [1.244, 6.519, 10.309], [0.85, 1.387, 6.466], [0.838, 10.53, 10.709], [9.277, 7.997, 1.655]], "N": [[4.543, 5.895, 6.026], [8.826, 6.214, 6.709], [3.199, 1.112, 5.738], [7.352, 0.617, 9.831], [8.751, 8.028, 8.879], [4.115, 7.789, 8.442], [5.933, 3.105, 9.748], [2.458, 8.386, 6.434], [5.861, 4.714, 0.595], [8.973, 10.242, 3.228], [4.564, 0.348, 2.985], [6.972, 6.411, 4.673], [0.102, 2.394, 4.32], [3.977, 2.729, 1.098], [9.056, 0.479, 0.62], [6.249, 1.603, 1.207], [4.674, 1.201, 8.405], [0.705, 6.185, 5.601], [2.568, 10.147, 8.842], [6.461, 7.81, 6.924], [2.494, 9.959, 4.166], [0.05, 8.602, 3.767], [8.924, 4.329, 4.46], [8.908, 2.094, 2.749], [5.12, 5.671, 8.947], [3.581, 7.127, 0.328], [9.224, 3.141, 10.291], [7.767, 5.521, 9.584], [2.288, 7.475, 3.542], [10.41, 5.47, 8.69], [4.831, 8.329, 4.687], [6.196, 7.774, 10.458], [8.368, 1.727, 5.395], [4.869, 6.253, 2.904], [4.617, 10.019, 6.87], [4.113, 0.055, 0.145]], "O": [[7.698, 5.823, 2.258], [7.343, 1.71, 7.786], [2.344, 1.664, 9.696], [7.311, 3.976, 6.563], [10.628, 6.244, 2.917], [10.247, 10.441, 5.83], [0.245, 0.478, 2.276], [9.919, 5.673, 0.211], [2.068, 5.155, 1.783], [10.047, 3.722, 6.734], [6.391, 4.127, 3.278], [1.594, 3.383, 7.166], [8.777, 8.426, 5.35], [10.003, 0.685, 8.997], [2.418, 1.611, 3.267], [0.972, 2.777, 1.571], [6.878, 9.979, 1.395], [6.88, 10.139, 5.601], [10.792, 8.487, 0.222], [0.099, 7.852, 7.651], [2.107, 4.377, 10.261], [1.878, 5.971, 7.878], [5.708, 1.726, 5.919], [1.988, 9.421, 1.545]], "Si": [[9.739, 6.901, 8.024], [1.383, 7.141, 6.83], [0.899, 1.863, 2.94], [7.608, 5.114, 3.805], [9.356, 2.565, 4.328], [7.767, 7.247, 5.906], [6.038, 5.305, 2.125], [7.176, 2.368, 6.328], [5.547, 3.027, 0.514], [3.37, 9.154, 7.753], [4.652, 7.127, 9.957], [3.464, 0.494, 9.555], [7.277, 0.34, 0.554], [3.273, 0.534, 4.119], [6.251, 1.621, 8.997], [3.11, 8.505, 4.851], [5.717, 9.105, 5.999], [7.483, 7.234, 9.576], [9.046, 1.479, 10.083], [4.519, 0.788, 6.703], [5.029, 6.659, 7.429], [9.766, 9.536, 4.563], [5.203, 6.58, 4.628], [9.346, 4.769, 9.854], [8.817, 4.588, 6.205], [1.567, 9.092, 3.041], [4.486, 1.119, 1.447], [9.531, 0.592, 2.268], [6.272, 4.782, 9.849], [0.601, 6.899, 4.075]]}}, "structure_relaxed_by_dft": {"cubic_cell_side_angstrom": 10.957, "positions_angstrom": {"Al": [[3.185, 6.383, 2.094], [0.53, 4.778, 7.174], [2.394, 3.647, 0.891]], "La": [[6.862, 0.682, 3.699], [8.534, 10.261, 7.527], [10.138, 4.234, 1.913], [3.349, 3.684, 8.52], [4.688, 9.051, 1.487], [1.251, 6.536, 10.288], [0.778, 1.435, 6.515], [0.836, 10.556, 10.73], [9.288, 8.029, 1.66]], "N": [[4.54, 5.915, 6.034], [8.825, 6.217, 6.716], [3.178, 1.131, 5.753], [7.349, 0.607, 9.829], [8.744, 8.033, 8.873], [4.117, 7.795, 8.456], [5.951, 3.1, 9.749], [2.473, 8.386, 6.44], [5.865, 4.71, 0.589], [8.97, 10.237, 3.221], [4.568, 0.361, 3.002], [6.972, 6.408, 4.679], [0.109, 2.396, 4.316], [3.984, 2.737, 1.108], [9.066, 0.456, 0.607], [6.246, 1.593, 1.195], [4.67, 1.201, 8.41], [0.701, 6.198, 5.616], [2.57, 10.153, 8.85], [6.456, 7.83, 6.917], [2.515, 9.962, 4.167], [0.051, 8.625, 3.8], [8.938, 4.334, 4.452], [8.932, 2.093, 2.73], [5.148, 5.68, 8.95], [3.577, 7.123, 0.339], [9.242, 3.131, 10.289], [7.788, 5.523, 9.612], [2.282, 7.481, 3.546], [10.421, 5.473, 8.69], [4.837, 8.333, 4.668], [6.196, 7.774, 10.472], [8.38, 1.738, 5.386], [4.858, 6.248, 2.902], [4.613, 10.025, 6.864], [4.091, 0.052, 0.163]], "O": [[7.706, 5.855, 2.25], [7.348, 1.7, 7.785], [2.336, 1.661, 9.708], [7.324, 3.97, 6.567], [10.622, 6.282, 2.933], [10.221, 10.464, 5.845], [0.245, 0.453, 2.291], [9.965, 5.663, 0.204], [2.042, 5.135, 1.8], [10.07, 3.731, 6.734], [6.409, 4.133, 3.26], [1.594, 3.392, 7.208], [8.779, 8.437, 5.369], [10.01, 0.681, 8.97], [2.419, 1.59, 3.247], [0.972, 2.743, 1.546], [6.867, 9.976, 1.391], [6.879, 10.155, 5.583], [10.811, 8.502, 0.215], [0.111, 7.856, 7.678], [2.159, 4.384, 10.268], [1.887, 5.976, 7.886], [5.712, 1.724, 5.921], [1.978, 9.42, 1.55]], "Si": [[9.742, 6.906, 8.03], [1.392, 7.151, 6.838], [0.9, 1.851, 2.937], [7.622, 5.124, 3.801], [9.366, 2.566, 4.31], [7.764, 7.249, 5.913], [6.042, 5.318, 2.112], [7.188, 2.361, 6.325], [5.552, 3.025, 0.515], [3.374, 9.161, 7.76], [4.656, 7.131, 9.972], [3.462, 0.49, 9.57], [7.282, 0.327, 0.546], [3.274, 0.544, 4.137], [6.25, 1.612, 8.994], [3.12, 8.51, 4.854], [5.716, 9.117, 5.983], [7.486, 7.236, 9.591], [9.053, 1.471, 10.072], [4.507, 0.79, 6.701], [5.036, 6.67, 7.437], [9.756, 9.549, 4.57], [5.204, 6.575, 4.625], [9.367, 4.762, 9.857], [8.83, 4.594, 6.2], [1.561, 9.108, 3.054], [4.482, 1.121, 1.46], [9.532, 0.579, 2.26], [6.294, 4.777, 9.855], [0.599, 6.922, 4.096]]}}, "run_times": ["melt and quench on the learned potential PET-MAD-S 1.6 (with VASP's single points, to correct its pressure), 6 runs (97 to 104 atoms): 5,345 to 9,428 s each on 4 vCPUs (AMD EPYC, Intel Xeon).", "r²SCAN+rVV10 relaxation in VASP, 6 runs (97 to 104 atoms): 480 to 593 s each on 16 vCPUs (AMD EPYC, Intel Xeon).", "r²SCAN response to a field in VASP, 4 runs (97 to 104 atoms): 949 to 1,945 s each on 16 vCPUs (AMD EPYC, Intel Xeon).", "r²SCAN+rVV10 force constants in VASP, 4 runs (97 to 104 atoms): 498 to 969 s each on 16 vCPUs (AMD EPYC, Intel Xeon).", "r²SCAN+rVV10 elastic constants in VASP, 6 runs (97 to 104 atoms): 885 to 2,642 s each on 16 vCPUs (AMD EPYC, Intel Xeon).", "HSE06 levels in VASP, 4 runs (97 to 104 atoms): 226 to 318 s each on 16 vCPUs (AMD EPYC).", "r²SCAN optical spectrum in VASP, 4 runs (97 to 104 atoms): 563 to 1,100 s each on 16 vCPUs (AMD EPYC, Intel Xeon)."]}